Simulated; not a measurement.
{"formula": "ZrAg2", "space_group": "I4/mmm", "property": "pair of antisites", "of": {"defect": "Ag and Zr on each other's sites", "charge": 0}, "method": {"name": "r²SCAN supercell, relaxed in a fixed cell", "program": "dft", "known_error": "It wasn't checked against measurement; in our tests larger cells changed it by up to 0.52 eV, and may change it by more where the two atoms aren't neighbours or leave their sites."}, "notes": ["The remaining notes are on the crystal's structure and ground state.", "A real form can lie above another if it is made at high pressure or temperature. DFT can also misrank two forms, as r²SCAN puts rutile above anatase, and hcp Co above bcc.", "r²SCAN can give a metal moments that are too large, or that the real one lacks, and can choose the wrong order."], "caution": "The crystal's structure or ground state is in some doubt; see the notes after the results.", "structure": {"cell": {"a": 3.537, "c": 9.062}, "sites": [["Zr", "2a", 0, 0, 0], ["Ag", "4e", 0, 0, 0.3276]], "relaxed_in": "r²SCAN", "starting_structure": "a calculated one from the Materials Project"}, "values": {"energy_to_exchange_two_nearby_atoms_eV": null}, "ground_state": {"method": "r²SCAN", "program": "dft", "energy_above_hull_meV_per_atom": 37, "magnetic_order": "antiferromagnetic"}, "notes_on_the_results": {"notes": ["Its energy isn't settled. The crystal itself has a lower form, into which the defect lets it relax. With both atoms back on their own sites, the supercell of 48 atoms relaxes to 6 meV per atom under the crystal, or 0.31 eV in all. There Ag has moved furthest, by 0.24 Å, and to within 0.1 Å the space group is Cmcm. In a metal, so small a gain may come from the sampling of k-points. In a supercell of 48 atoms that repeats every 10.0 Å, the calculation gave 1.27 eV for the exchange of Ag–Zr (2.95 Å). The swap is set against the supercell relaxed without it, which lies 0.31 eV under the undistorted crystal. The cell's net moment changed by 4.26 μB. A lone swap's energy in this crystal may be very different, so nothing here counts as a value. A learned potential (PET-OMat) gave DFT its first guess.", "The remaining notes are on the crystal's structure and ground state.", "Another structure of this formula, one from Alexandria in space group P6/mmm, lies 17 meV per atom below the crystal."]}, "run_times": {"this_property": ["The learned potential PET-OMat, relaxations of a supercell with an antisite pair (48 atoms, 2 defect positions): 28 s on 16 vCPUs (AMD EPYC).", "r²SCAN relaxation in a fixed cell, 4 runs (48 atoms, 16 k-points, spin-polarised): from 76 s (5 steps) to 2.8 min (4 steps) on 16 vCPUs, summing to 8.2 min.", "r²SCAN single point, 10 runs (spin-polarised): from 10 s (6 atoms, 1,600 k-points) to 19 min (48 atoms, 200 k-points) on 16 vCPUs (Intel Xeon), summing to 47 min.", "r²SCAN single point (6 atoms, 128 k-points, spin-polarised): 11 s on 4 vCPUs (Intel Xeon).", "Together these used 15 vCPU-hours.", "Its runs, timed or not, include those on the perfect crystal."]}}